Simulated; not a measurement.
{"formula": "RbLi7Si2O8", "space_group": "C2/m", "property": "orbital make-up of the electronic states", "method": {"name": "r²SCAN, with Löwdin's projections of the states", "program": "our DFT code", "known_error": "In our tests on 61 crystals, our DFT code and VASP agreed within 0.05 eV on a centre and 1 point on a share nine times in ten, but another choice of orbitals often changes a share by 10 to 60% of itself, and typically moves a centre by 0.1 eV, or by 0.3 for an early metal's d and 0.7 for a metal's p."}, "notes": ["Our DFT code projects the states on free atoms' orbitals, made orthogonal by Löwdin's method, and our own script averages over energy, so counts and shares are approximate.", "A shell's centre is the mean energy of the middle 80% of its filled states, over all its element's atoms, and its marks are the means around their 10% and 90% points. Its count includes its share of the bonds, so a formally empty shell has one too.", "What a shell has below the lowest energy that is counted, as in the 2s bands of N, O and F, is left out, so its count can be short.", "Energies are from the valence-band top, and states are counted down to −12 eV, or −17 for Rb 4p. A shell may have gaps between its marks, so its centre is a mean and needn't be a level. Weight in a distant band can pull a mark far out, and the centre too.", "The shares of the highest filled and the lowest empty state are means over any states that are degenerate with them. Those within 0.3 eV can differ, since a flatter band nearby can outweigh that state.", "These states are calculated without spin–orbit coupling, which would split Rb 4p.", "The remaining notes are on the crystal's structure and ground state.", "The gap in r²SCAN is typically 20 to 30% too narrow, by our tests."], "caution": "Some of these results are doubtful; see the notes after them.", "values": {"filled_shells": {"Rb 4p": {"electrons_per_atom": 5.9, "centre_eV": -9.28, "lower_mark_eV": -9.9, "upper_mark_eV": -8.6}, "Si 3p": {"electrons_per_atom": 0.9, "centre_eV": -3.42, "lower_mark_eV": -3.9, "upper_mark_eV": -2.3}, "O 2p": {"electrons_per_atom": 5.3, "centre_eV": -1.81, "lower_mark_eV": -4.1, "upper_mark_eV": -0.3}}, "shares_within_0.3_eV_of_the_valence_band_top_percent": {"O 2p": 98, "the rest": 2}, "shares_within_0.3_eV_of_the_conduction_band_bottom_percent": {"O 2p": 3, "the rest": 97}, "shares_of_the_highest_filled_state_percent": {"O 2p": 99, "the rest": 1}, "shares_of_the_lowest_empty_state_percent": {"O 2p": 1, "the rest": 99}}, "structure": {"cell": {"a": 15.568, "b": 6.341, "c": 7.73, "beta": 90.54}, "sites": [["Rb", "4i", 0.2446, 0, 0.4689], ["Li", "2a", 0, 0, 0], ["Li", "2b", 0, 0.5, 0], ["Li", "4i", 0.0672, 0, 0.2897], ["Li", "4i", 0.3569, 0, 0.1343], ["Li", "8j", 0.0687, 0.2542, 0.633], ["Li", "8j", 0.1843, 0.2572, 0.1322], ["Si", "4i", 0.1468, 0, 0.861], ["Si", "4i", 0.4296, 0, 0.7066], ["O", "4i", 0.0522, 0, 0.7641], ["O", "4i", 0.1279, 0, 0.0697], ["O", "4i", 0.384, 0, 0.8975], ["O", "4i", 0.467, 0, 0.2506], ["O", "8j", 0.0984, 0.2831, 0.3944], ["O", "8j", 0.1965, 0.2172, 0.8063]], "relaxed_in": "r²SCAN", "starting_structure": "a calculated one from the Materials Project"}, "ground_state": {"method": "r²SCAN", "program": "our DFT code", "energy_above_hull_meV_per_atom": 0, "magnetic_order": "none"}, "notes_on_the_results": {"notes": ["The highest energy at which Rb 4p holds most of the states is −8.34 eV, and the next band begins 2.95 eV above that.", "The rest of the states lies in shells that aren't named, such as most elements' outer s, or in no orbital, as between the atoms. At the conduction-band bottom it is so large that the named shells are a poor description. Most metals' empty p shells aren't projected on, so their neighbours' counts and shares take in part of that weight."]}, "run_times": {"this_property": ["Our DFT code, r²SCAN single point with density of states (36 atoms, 100 k-points, 700-point k-mesh for the density of states): 82 s on 16 vCPUs (AMD EPYC)."]}}